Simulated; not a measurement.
{"formula": "Mg2AgGa5", "space_group": "I4/mmm", "property": "Bader charges", "method": {"name": "r²SCAN, with Bader's analysis of the density", "program": "our DFT code", "known_error": "In our tests on over 100 crystals, our DFT code's and VASP's mean charges of an element differed by 0.01 e in the median, and by about 0.3 e at most, in perchlorates, where our DFT code's match a calculation with all the electrons."}, "notes": ["Sites are numbered by element in the order of the structure's list, and are given only where an element's atoms differ by 0.05 e or more.", "A Bader charge is not an oxidation state: in a salt it's usually smaller, and in an alloy it also counts how the atoms share the space.", "Our own script averages the atoms' charges, and gives any maximum of the density on a bond between two like atoms of a non-metal or metalloid to those atoms.", "Electrons between the atoms, as in an electride, count as an atom's unless the density has a maximum there."], "structure": {"cell": {"a": 5.123, "c": 11.24}, "sites": [["Mg", "4e", 0, 0, 0.2512], ["Ag", "2a", 0, 0, 0], ["Ga", "2b", 0, 0, 0.5], ["Ga", "8g", 0, 0.5, 0.1195]], "relaxed_in": "r²SCAN", "starting_structure": "a calculated one from the Alexandria database"}, "values": {"mean_charges_e": {"Mg": 1.54, "Ag": -0.55, "Ga": -0.51}, "charges_of_unlike_sites_e": {"Ga1": -0.39, "Ga2": -0.54}, "mean_basin_volumes_Å3": {"Mg": 6.7, "Ag": 21.9, "Ga": 22.4}}, "ground_state": {"method": "r²SCAN", "program": "our DFT code", "energy_above_hull_meV_per_atom": 138, "magnetic_order": "none"}, "run_times": {"this_property": ["Our DFT code, r²SCAN single point with Bader charges (8 atoms, 600 k-points): 19 s on 4 vCPUs (Intel Xeon)."]}}